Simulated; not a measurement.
{"material": "amorphous La₅₇Zr₄₃ oxynitride with 40% N", "family": "amorphous high-κ oxides", "design": {"base": "La", "second": "Zr", "second_percent": 43, "third": null, "third_percent": 0, "fourth": null, "fourth_percent": 0, "nitrogen": 40}, "nominal_atomic_percent": {"La": 23.46, "N": 23.53, "O": 35.3, "Zr": 17.7}, "method": "One cell of this glass, which learned potentials quenched from the melt and DFT then relaxed. One cell's values scatter about the glass's. Springs kept the hot anions from pairing. So fast a quench leaves more disorder than a real glass has, and the composition may really crystallise or unmix. VASP then calculated the cells in r²SCAN+rVV10 at one k-point, without spin. A cell counts as relaxed if no force is over 0.15 eV/Å. A learned potential proposes how the ions follow a strain or a field, and directions in which it slides are pinned. That can leave one cell's modulus a fifth too high. The moduli are Voigt's averages, an upper bound. Neighbours are counted within 1.32 times the cation's usual distance to its three nearest anions, and their means are over the cations. The mean bond length averages each kind of bond's median. The formation energy is from the elements' crystals and molecules, whose runs had their own cutoff and k-meshes, with no correction. The electrons' responses are plain r²SCAN's. The spectrum is of independent electrons on a finer mesh, with the empty bands raised by HSE06's shift. Tauc's line is fitted where α is 30,000 to 200,000 per cm, and no gap is given where it ends well below the cells' lowest transitions. The index is at 633 nm, from ε∞ in a finite field, with that spectrum's dispersion.", "check_against_measurements": {"summary": "Against measurements on dense films and bulk glasses of oxides and oxynitrides, this method's mean error, and its root-mean-square error in a change, were: density 1% low and 5% (45 cases); Young's modulus 18% low and 21% (29 cases); index 1% high and 3% (34 cases); dielectric constant κ 3% low and 37% (76 cases); Tauc gap 13% low and 23% (31 cases, and 1 with no value). Over amorphous materials of all sorts, they were 1% high and 2% for 50 bond lengths, and 1% high and 13% for 53 coordination numbers. No formation energy or thermal conductivity was compared.", "properties": {"density": {"bar": "met", "least_change_taken_as_resolved": "12%"}, "Young's modulus": {"bar": "missed, with an error in a change of 21% (23% among films), against a bar of 11% and 64% for predicting no change", "least_change_taken_as_resolved": "26%"}, "refractive index": {"bar": "missed, with an error in a change of 4.1% among films, against a bar of 3.5% and 19% for predicting no change", "least_change_taken_as_resolved": "7%"}, "dielectric constant κ": {"bar": "missed, with an error in a change of 37% (45% among films), against a bar of 15% and 90% for predicting no change", "least_change_taken_as_resolved": "57%"}, "Tauc gap": {"bar": "missed, with an error in a change of 23%, against a bar of 9% and 39% for predicting no change", "least_change_taken_as_resolved": "26%"}, "mean bond length": {"bar": "missed, with an error in a change of 2.7% among films, against a bar of 2% and 22% for predicting no change", "least_change_taken_as_resolved": "4%"}, "mean coordination number": {"bar": "missed, with an error in a change of 13% (15% among films), against a bar of 10% and 69% for predicting no change", "least_change_taken_as_resolved": "17%"}}}, "known_limit": "In the comparison with measurements, five of nine films with much La or Zr had a calculated κ of 1.6 to 1.8 times the measured one, though two of LaLuO₃ had a third too little. So a rise in κ that comes from adding either may not be real.", "atoms_in_the_cell": {"La": 24, "N": 24, "O": 36, "Zr": 18}, "density_g_per_cm3": 6.031, "youngs_modulus_gpa": 80.208, "mean_coordination": 5.976, "mean_bond_length_angstrom": 2.358, "formation_energy_ev_per_atom": -2.813, "static_dielectric_constant": 29.871, "refractive_index": 2.428, "tauc_gap_ev": 2.989, "bulk_modulus_gpa": 85.555, "shear_modulus_gpa": 29.845, "electronic_dielectric_constant": 5.497, "hse06_gap_between_levels_at_gamma_ev": 3.102, "failures": [], "structure_from_the_learned_potential": {"cubic_cell_side_angstrom": 11.747, "positions_angstrom": {"La": [[4.098, 6.132, 10.635], [7.389, 5.948, 9.222], [11.606, 9.197, 10.84], [9.956, 0.077, 1.718], [10.334, 4.116, 7.427], [6.191, 2.536, 10.455], [1.581, 6.845, 5.796], [10.286, 6.364, 3.835], [3.02, 0.722, 2.834], [6.38, 11.489, 1.455], [7.107, 6.277, 4.932], [4.031, 4.753, 7.317], [3.704, 4.95, 3.078], [0.829, 9.522, 3.275], [1.245, 10.796, 6.759], [1.19, 6.522, 1.288], [10.33, 7.903, 7.487], [3.435, 9.405, 0.725], [4.033, 8.659, 7.925], [10.292, 0.237, 8.449], [4.2, 0.861, 6.588], [1.311, 2.8, 5.546], [6.826, 9.313, 10.544], [4.85, 9.251, 4.254]], "N": [[6.53, 1.293, 6.622], [9.542, 7.823, 11.376], [3.209, 10.964, 8.072], [2.28, 6.869, 8.165], [7.429, 1.51, 3.323], [11.297, 3.43, 9.845], [10.107, 9.046, 2.886], [8.001, 6.691, 2.258], [8.355, 10.465, 0.735], [8.373, 1.677, 9.322], [8.411, 4.249, 3.746], [2.428, 1.52, 10.364], [0.323, 1.423, 7.437], [1.994, 4.387, 1.57], [8.419, 10.991, 7.015], [2.364, 4.427, 10.002], [10.863, 0.52, 10.943], [8.808, 7.992, 5.673], [5.994, 9.063, 1.576], [9.788, 2.58, 1.383], [10.708, 5.357, 1.406], [5.885, 4.116, 5.441], [11.362, 3.277, 3.887], [8.576, 4.479, 11.143]], "O": [[1.19, 8.778, 1.053], [5.226, 11.634, 4.474], [6.343, 4.41, 1.907], [9.025, 2.58, 6.049], [8.075, 8.132, 8.539], [5.076, 1.146, 8.882], [11.396, 9.821, 8.57], [6.236, 11.675, 10.748], [10.487, 6.017, 8.943], [0.445, 6.817, 10.806], [4.07, 0.014, 0.85], [0.517, 11.353, 1.778], [8.187, 5.118, 7.12], [4.419, 9.38, 10.297], [5.238, 6.828, 3.578], [4.61, 3.852, 11.527], [3.804, 6.872, 1.121], [0.912, 4.337, 7.499], [1.404, 1.981, 1.205], [2.995, 2.711, 7.37], [2.763, 4.917, 5.224], [5.738, 8.099, 6.195], [9.475, 0.089, 4.26], [11.367, 9.452, 5.555], [2.746, 8.951, 5.762], [3.083, 10.084, 2.967], [5.186, 6.492, 8.642], [6.105, 3.868, 8.528], [7.301, 9.958, 4.666], [11.083, 6.122, 6.043], [6.266, 6.902, 11.259], [2.165, 0.649, 5.087], [6.132, 10.119, 8.289], [0.773, 7.11, 3.548], [4.33, 2.681, 3.197], [1.955, 10.564, 10.861]], "Zr": [[7.144, 3.299, 6.814], [9.783, 2.546, 10.842], [9.505, 9.762, 4.707], [1.031, 0.465, 11.614], [11.685, 3.457, 1.902], [7.309, 0.223, 5.02], [1.37, 2.573, 8.853], [2.709, 3.255, 11.671], [6.312, 3.176, 3.534], [3.82, 11.523, 9.904], [0.996, 5.661, 9.138], [8.428, 4.633, 1.581], [9.4, 2.519, 4.038], [7.382, 9.146, 6.882], [7.036, 0.277, 8.353], [8.747, 8.541, 1.423], [5.988, 7.056, 1.608], [10.211, 5.939, 11.102]]}}, "structure_relaxed_by_dft": {"cubic_cell_side_angstrom": 11.748, "positions_angstrom": {"La": [[4.088, 6.193, 10.579], [7.418, 5.908, 9.2], [11.547, 9.337, 10.854], [10.052, 0.048, 1.691], [10.349, 4.117, 7.362], [6.097, 2.531, 10.459], [1.586, 6.861, 5.776], [10.332, 6.383, 3.824], [2.982, 0.712, 2.825], [6.366, 11.504, 1.447], [7.122, 6.283, 4.915], [4.102, 4.778, 7.243], [3.705, 4.961, 3.083], [0.891, 9.495, 3.281], [1.253, 10.795, 6.793], [1.211, 6.515, 1.188], [10.315, 7.916, 7.511], [3.435, 9.405, 0.705], [4.059, 8.658, 7.891], [10.359, 0.372, 8.538], [4.209, 0.869, 6.604], [1.339, 2.79, 5.536], [6.825, 9.249, 10.528], [4.889, 9.247, 4.243]], "N": [[6.548, 1.283, 6.653], [9.401, 7.9, 11.407], [3.234, 10.952, 8.076], [2.301, 6.896, 8.169], [7.387, 1.511, 3.336], [11.158, 3.011, 9.641], [10.111, 9.105, 2.873], [7.993, 6.687, 2.292], [8.336, 10.537, 0.773], [8.291, 1.601, 9.489], [8.371, 4.235, 3.732], [2.474, 1.567, 10.37], [0.457, 1.369, 7.401], [1.993, 4.399, 1.661], [8.45, 10.995, 7.073], [2.157, 4.529, 10.182], [10.965, 0.187, 11.018], [8.836, 8.006, 5.674], [6.064, 9.041, 1.565], [9.794, 2.555, 1.434], [10.708, 5.385, 1.403], [5.865, 4.109, 5.451], [11.341, 3.335, 3.924], [8.604, 4.479, 11.138]], "O": [[1.188, 8.779, 1.049], [5.262, 11.62, 4.526], [6.317, 4.394, 1.877], [9.041, 2.555, 6.037], [8.071, 8.105, 8.518], [5.083, 1.146, 8.895], [11.374, 9.859, 8.552], [6.098, 11.544, 10.753], [10.417, 5.942, 8.975], [0.327, 6.914, 10.763], [3.992, 0.038, 0.799], [0.691, 11.394, 1.871], [8.193, 5.104, 7.08], [4.417, 9.232, 10.281], [5.242, 6.835, 3.562], [4.565, 3.944, 11.466], [3.816, 6.897, 1.095], [0.925, 4.344, 7.549], [1.329, 2.044, 1.18], [3.045, 2.769, 7.367], [2.77, 4.934, 5.23], [5.767, 8.093, 6.17], [9.482, 0.126, 4.253], [11.403, 9.424, 5.541], [2.77, 8.922, 5.712], [3.15, 10.068, 2.951], [5.218, 6.476, 8.609], [6.135, 3.848, 8.506], [7.342, 9.969, 4.691], [11.109, 6.152, 6.055], [6.273, 6.871, 11.246], [2.189, 0.65, 5.072], [6.125, 10.096, 8.267], [0.811, 7.076, 3.503], [4.309, 2.671, 3.18], [2.007, 10.555, 10.844]], "Zr": [[7.153, 3.292, 6.79], [9.641, 2.602, 10.873], [9.543, 9.786, 4.712], [1.114, 0.454, 11.636], [11.672, 3.485, 1.932], [7.316, 0.235, 5.032], [1.394, 2.564, 8.819], [2.684, 3.299, 11.709], [6.283, 3.176, 3.533], [3.86, 11.503, 9.921], [0.961, 5.75, 9.109], [8.388, 4.67, 1.629], [9.406, 2.498, 3.998], [7.399, 9.149, 6.869], [7.056, 0.238, 8.371], [8.649, 8.624, 1.483], [5.98, 7.03, 1.589], [10.146, 6.066, 11.152]]}}, "run_times": ["melt and quench on the learned potential PET-MAD-S 1.6 (with VASP's single points, to correct its pressure), 6 runs (102 atoms): 4,625 to 8,087 s each on 4 vCPUs (AMD EPYC, Intel Xeon).", "r²SCAN+rVV10 relaxation in VASP, 6 runs (102 atoms): 1,019 to 2,460 s each on 16 vCPUs (AMD EPYC, Intel Xeon).", "r²SCAN response to a field in VASP, 4 runs (102 atoms): 2,271 to 6,468 s each on 16 vCPUs (AMD EPYC, Intel Xeon).", "r²SCAN+rVV10 force constants in VASP, 4 runs (102 atoms): 1,137 to 1,923 s each on 16 vCPUs (AMD EPYC, Intel Xeon).", "r²SCAN+rVV10 elastic constants in VASP, 6 runs (102 atoms): 1,908 to 3,944 s each on 16 vCPUs (AMD EPYC).", "HSE06 levels in VASP, 4 runs (102 atoms): 407 to 778 s each on 16 vCPUs (AMD EPYC, Intel Xeon).", "r²SCAN optical spectrum in VASP, 4 runs (102 atoms): 1,554 to 2,158 s each on 16 vCPUs (AMD EPYC).", "a step, with no result: 9,407 s on 16 vCPUs (AMD EPYC)."]}